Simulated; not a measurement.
{"formula": "RbCdCrBr6", "space_group": "P312", "property": "effective masses", "method": {"name": "r²SCAN+U+rVV10 without spin–orbit coupling or phonons, as the bare bands' conductivity masses, averaged over each edge's carriers at 300 K", "program": "The DFT code and BoltzTraP2 26.3.1"}, "notes": ["A carrier's mass is the harmonic mean over directions.", "The distance to the next band is the least at one k-point, among the states within 0.1 eV of the edge.", "A density-of-states mass is that of one band with both spins which would hold as many carriers.", "Spin–orbit coupling splits a degenerate valence top, and can make the holes' density-of-states mass lighter.", "The moments are held in their order, which a real crystal may have lost at 300 K. Another order, even of nearly the same energy, can halve or double a heavy mass.", "These masses can depend strongly on the U, and with the same U two codes differed by a quarter in one of our tests. Real carriers in such a crystal may hop as small polarons, which are left out.", "Coordinates of k are in the reciprocal axes of the conventional cell.", "The remaining notes are on the crystal's structure and ground state.", "In our tests on five chlorides and bromides, the gap in r²SCAN with a U was up to 1.5 eV too narrow.", "r²SCAN+U+rVV10 can choose the wrong magnetic order, or give one to a crystal that really has none."], "caution": "Some of these results are doubtful; see the notes after them.", "values": {"electron_mass_mₑ": 8.5, "electron_masses_by_direction_mₑ": {"in the ab plane": 10, "along c": 6.5}, "electron_density_of_states_mass_mₑ": 7.9, "effective_density_of_conduction_states_at_300_K_per_cm3": 5.6e+20, "conduction_bottom_at": "near k = (0.33, 0.33, 0.25)", "distance_to_the_next_conduction_band_of_its_spin_eV": 0.02, "distance_to_the_conduction_bottom_of_the_other_spin_eV": 1.32, "hole_mass_mₑ": 6.6, "hole_masses_by_direction_mₑ": {"in the ab plane": 4.7, "along c": 33}, "hole_density_of_states_mass_mₑ": 18, "effective_density_of_valence_states_at_300_K_per_cm3": 2e+21, "valence_top_at": "A", "distance_to_the_next_valence_band_of_its_spin_eV": 0.0, "distance_to_the_valence_top_of_the_other_spin_eV": 0.01}, "structure": {"cell": {"a": 6.845, "c": 7.476}, "sites": [["Rb", "1a", 0, 0, 0], ["Cd", "1d", "1/3", "2/3", 0.5], ["Cr", "1f", "2/3", "1/3", 0.5], ["Br", "6l", 0.3783, 0.0263, 0.3008]], "relaxed_in": "r²SCAN+U+rVV10 (U = 1 eV on Cr)", "starting_structure": "a calculated one from the Alexandria database"}, "ground_state": {"method": "r²SCAN+U+rVV10", "program": "dft", "energy_above_hull_meV_per_atom": 52, "magnetic_order": "ferromagnetic", "kind_of_order_is_decided_in_this_method": false}, "notes_on_the_results": {"notes": ["Two bands of one spin meet at the valence top, to within 5 meV.", "HSE06 puts the valence top at Γ, so the holes' masses may differ from these.", "The remaining notes are on the crystal's structure and ground state.", "The magnetic order is undecided, since the lowest states are too close to rank with confidence."], "on_the_method": {"known_error": "We have no test on magnets or on bands as narrow as its electrons' and holes', whose masses depend strongly on the functional and the U, and whose real carriers often hop as small polarons."}}, "run_times": {"this_property": ["r²SCAN+U+rVV10 single point with band energies, 6 runs (9 atoms, 192 k-points, spin-polarised): from 10 s (bands at 2 k-points) to 66 s (bands at 261 k-points) on 16 vCPUs (Intel Xeon), summing to 3.8 min.", "BoltzTraP2, band interpolation and Boltzmann transport (9 atoms, 12 bands, 446 irreducible k-points): 6 s on 4 vCPUs (Intel Xeon).", "Together these used 62 vCPU-minutes."]}}